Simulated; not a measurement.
{"film": "Mo", "face": "Mo(110)", "precursor": "Mo(CH2CHCHCH2)3", "co_reactants": ["O2"], "about": "A calculated cycle of thermal atomic layer deposition (ALD), in growth on one face of the film itself, so it says nothing of nucleation on another material. Its values are calculated, and use a measurement only where they say so. The precursor and the process may never have been tried, and volatility wasn't calculated. * marks an adsorbed species, (g) a gas and (s) a solid. Formulas show which atoms are joined, and no multiple bonds.", "caveat": "In rev-vdW-DF2's tests of this slab with Cl, CO and an adatom, a finer k-mesh than the energies' moved an energy of adsorption by up to 0.03 eV (1.5%), a wider cell (where the site was the same) by 0.02 eV (0.8%), and more held layers by 0.02 eV (0.9%), where the percentages are of those energies' mean size.", "series": ["Thermal ALD on Mo(110) with O2, in which the metal's precursor changes", "Thermal ALD on Mo(110) from Mo(CH2CHCHCH2)3, in which the co-reactant changes", "Thermal ALD from Mo(CH2CHCHCH2)3 and O2, in which the film or its face changes"], "conditions": "Mo(CH2CHCHCH2)3 at 10 Pa for 2 s, then O2 at 100 Pa for 10 s, each followed by 5 s in vacuum.", "method": {"slab": "The slab was cut from the crystal at rev-vdW-DF2's lattice (a = 3.149 Å), and is 6.7 Å thick, with its lowest 50% of atoms held.", "dft": "Plane-wave PAW DFT in our DFT code. Each adsorbed fragment and each step was calculated alone on a slab about 11 to 14 Å wide. Learned potentials proposed poses and paths, and rev-vdW-DF2 gave the structures and the adsorbates' harmonic vibrations. r²SCAN+rVV10, optB88-vdW and RPBE are single points on those. optB88-vdW is close kin to rev-vdW-DF2, so their agreement shows little. RPBE has no dispersion, and can leave a molecule unbound on those structures, which acts as a false barrier to its landing, so its kinetics means little for bulky precursors.", "network": "The steps were listed by rule: the loss of each ligand, the scissions of small fragments, chosen transfers of H and of ligands, and the ways to volatile products. A step outside that list may be faster. A metal complex or silane that any of our cycles doses is taken only in the pose in which it lands, even where a step makes it on the face. Some have a form that is lower by 0.2 to about 2 eV, so such a step can be far too slow. A larger ligand breaks down only by the one or two routes that a rough search with the learned potential PET-MAD found easiest, and takes H in one order. That choice matters: for one Ru precursor, adding other cycles' carbon fragments cut the growth 7 to 600 times, and the precursor's own deposition thousands of times.", "rates": "Harmonic transition-state theory, on the adsorbates' own modes less a saddle's lowest, with those under 50 cm⁻¹ raised to that, and ideal gases with their full entropy. There's no tunnelling, and equivalent paths count once. Diffusion and a molecule's landing in its adsorbed state are assumed to have no barrier. An atom joins or leaves a solid, with no barrier, as a bare adatom. On a flat face a lone one usually lies well above the solid, so the last ligand may leave more easily at a real step or island. A metal atom can also do so with one of the face's O, as at a kink, and in a further run with one halogen. Either can give etching, which may or may not be real. Where DFT's layers of a compound film's own elements, or of Al or Zn, gather into islands, atoms also pass straight between those and the solids, which can speed etching as well as growth, though a step's values are a lone adatom's. Other atoms first have to leave theirs.", "simulation": "Our own mean-field rate equations, with 15 sites a nm² and nothing fitted to measurements, ran from the clean face for up to 100 cycles. Residues can go on building up for thousands, so even a growth that isn't marked as still changing may later fall, or stop. By-products never return, one with a metal, Si or B but no C or H leaves no faster than its vapour pressure in that functional allows (where it isn't also a reactant, and the calculated solids and 100 Pa of O2 can make it up; RPBE's is often many powers of ten above the others', and can give false etching), and the face keeps its structure. In a cycle, residues stay on top and block the face, and a solid that their chemical potentials favour is only noted. The precursor was also run by itself, on the steps that all its cycles on this face share, and once more with its metal's carbides, nitrides, oxides and phosphides free to grow and one atomic layer of the film within reach. Any carbon of its own can also become graphite, with no barrier, in a third such run, and in no other. In those three its own O, and its N except on a nitride, are crowded as its other fragments are. No other solid has a surface of its own, so the model can miss the growth of an oxide that ends a real window. The cycles ended sooner only where they repeated exactly, or were very slow to integrate. Any others are marked as still changing if their deposit varied by over 5% plus 0.005 atoms a nm² in the last 30, unless they swing. A swing's mean can depend on the time steps. Bare foreign adatoms that are under 1e-20 a site name no solid, unless the face also holds islands of them, or bare carbon chains.", "crowding": "A fragment's binding weakens as in DFT's layers of it, or of one with the same two or more atoms other than H, and steeply beyond the densest, which a small cell can make too sharp for a large ligand. Any other, and NH3, is raised by the layer's spreading pressure times its van der Waals footprint, and if it's volatile by at most its binding. Any attraction in DFT's layers is left out, unless single atoms gather into islands. A gas with a calculated vapour pressure counts as volatile above 1e-4 Pa, a sharp switch that can itself start or stop the growth. Only this cycle's own layers lend their curves, so another cycle on this face may crowd the same fragment differently. A molecule that may lie on top of the layer takes almost no room, so one that evaporates slowly can pile up past a layer. A metal complex's saddle is raised as its reactants are, and any other by the mean of its two sides. There are no hydrogen bonds between unlike species, so NH3 and H2O are hindered too much. In 5678 of our rev-vdW-DF2 calculations of a fragment or a saddle in a layer of another, made after this rule was chosen, the mean rise was 0.52 eV, and 0.80 eV by this rule, whose mean error was 0.50 eV (77% of the rises' mean size). 40% of those layers were of O, CO, Cl or F, and 75% on pure metals. A full layer can jam, since a step's products need their whole size in it, which can give a false lack of growth. Growth can be very sensitive to those sizes: making one residue 7% smaller cut one cycle's a hundredfold, and giving fragments that differ only in H their own sizes, in place of one, moved some onsets by over 200 K, in several functionals alike. The model also assumes that H crowds only H, that bare metal atoms crowd only each other, that a co-reactant's own O, N, halogen, Si, B, Al or Zn species crowd only each other (but for O beside a halide or oxide precursor), and that all the rest crowd each other. In DFT's layers those groups do crowd each other. The assumption stands in for a real layer's defects and for reactions on top of it, so the groups' amounts can add up to more than a real face holds. One further run has a single group. Where a layer was calculated in two cells, and its lone fragment binds more strongly in the wider one than in the narrower, that gain is left out, as is any smaller repulsion."}, "checks_against_measurements": ["This model missed our pass mark against published processes (70% of each outcome right, and temperatures within 50 K, better than guessing their median and 75% in order). So did an earlier version, whose cases guided its changes. It ran at its own doses, on flat faces, and is fitted to no case, but wasn't built blind to any. Growth counted, self-limited or not, at any temperature that the paper tried, unless one foreign solid stayed favoured. The figures are rev-vdW-DF2's. Its new cases are too few for a pass. Of 6 processes that grew the metal, it grew it in 3, but all of those are just old cases with one more dose. In 6 that grew an oxide or a nitride, it grew no metal, but nothing else either. For 7 precursors, its temperatures of decomposition were a mean 219 K from the published ones (42% of the absolute temperature; +162 K with its sign), or 120 K (23%; +40 K) if their carbon can become graphite, against 85 K for guessing their median. Many of the published ones are only upper bounds, and one is disputed. On the old cases, which are no test of the changes, it grew the metal in 19 of the 24 that did (RPBE in 4, and rev-vdW-DF2 in 2 if every adsorbate crowds every other), and wrongly in 3 of the 11 that didn't. It was off by 78 K (16%; +58 K) in 18 lowest reported temperatures of growth, against 47 K for guessing, and by 267 K (50%; +255 K) in 8 of decomposition, or 126 K (24%; +37 K) with graphite, against 86 K. Temperatures outside 50 to 650 °C count as those ends, and without graphite 9 of the 15 precursors didn't decompose below 650 °C. Most of the processes that grew the metal burn the ligands of Ru, Rh or Ir, and none confirms the model's growth from a chloride, or of a silicide or an aluminide.", "The model also missed our pass mark on published processes for Co, Cu, Ni, Pt, W and four nitrides, with no silicide or aluminide among them. They were listed beforehand, but the model was then changed after runs on closely related cycles, and a few weren't calculated. In rev-vdW-DF2 it grew the metal in 13 of 15 that did (7 if every adsorbate crowds every other, and 4 in RPBE), though two of those were only a Cu precursor's own decomposition. The count stayed at 13 until more of nitrogen's steps were added, which made it 14, but that came after these results had been seen, so the gain is no test. It grew the metal in just 2 of 12 more that had been set aside as poorer tests. It grew a conducting nitride in 2 of 10 that did, and only from 450 °C. Of 28 that gave an oxide, another nitride or nothing, it wrongly grew the conductor in 11 (4 with that crowding), and nothing in 14. With O₂ or O₃ as the only co-reactant, all 12 processes of Co, Cu, Ni and W really gave oxides, but it gave the metal in 7. It was off by a mean 122 K (23% of the absolute temperature; +89 K with its sign) in 11 lowest reported temperatures of growth, most of all on the nitrides, against 79 K for guessing their median. In 11 temperatures of decomposition, many only bounds and none on Cu or Ni, it was off by 264 K (51%; +264 K), or 135 K (26%; +84 K) with graphite, against 66 K. Those figures count as 650 °C the 2 that didn't grow below that, and the 7 that didn't decompose (1 with graphite).", "Against the tabulated enthalpies of 26 whole reactions of 12 precursors (halides, carbonyls and RuO₄), for each molecule of precursor, the mean absolute error was 1.57 eV (47% of the mean size) in rev-vdW-DF2, 1.59 (47%) in r²SCAN+rVV10, 1.94 (57%) in optB88-vdW and 1.76 (52%) in RPBE. Every one was too far uphill in every method, so the methods' spread doesn't show this error. VASP repeated three of them in all but RPBE, and was a further 0.05 to 0.36 eV uphill (2% to 13% of the error). In rev-vdW-DF2, 93 differences between them of over 0.3 eV (5.1 on average) were 15% off, and 95% had the right sign. So rev-vdW-DF2 missed our pass mark (0.5 eV and 15%). For 3 that burn two precursors' ligands, the mean absolute error was 5.53 eV (8.9% of the mean size) in rev-vdW-DF2, 4.46 (7.1%) in r²SCAN+rVV10, 5.67 (9.1%) in optB88-vdW and 4.88 (7.8%) in RPBE. So rev-vdW-DF2 missed our pass mark (the same).", "Against 15 barriers of small molecules on Ru, Rh, Ir and NiAl, derived from measurements (three are those of functionals that match molecular beams, one of them RPBE), the mean absolute error was 0.41 eV (46% of the mean size) in rev-vdW-DF2, 0.50 (55%) in r²SCAN+rVV10, 0.35 (39%) in optB88-vdW and 0.16 (18%) in RPBE. On average rev-vdW-DF2 put the 7 from the gas 0.56 eV (77%) too low, the 5 splittings on the surface 0.29 eV (31%) too low and the 3 recombinations 0.28 eV (22%) too high. In rev-vdW-DF2, 29 differences between them of over 0.2 eV (0.87 on average) were 58% off, and 86% had the right sign. So rev-vdW-DF2 missed our pass mark (0.2 eV and 25%, with differences under 50% off and 85% right in sign). RPBE met it. Trends between faces are barely tested. No measured case had a halogen, a precursor or a large ligand, or was on Mo or a silicide.", "Against 9 binding energies of H, O and small molecules on Ru, Rh and Ir, derived from measurements, the mean absolute error was 0.33 eV (29% of the mean size) in rev-vdW-DF2, 0.49 (43%) in r²SCAN+rVV10, 0.33 (29%) in optB88-vdW and 0.29 (25%) in RPBE. In rev-vdW-DF2, all of them were too strong. RPBE's error is mostly that of NH₃ and two alkanes, which it binds too weakly or not at all. In rev-vdW-DF2, 7 differences between them of over 0.2 eV (0.61 on average) were 25% off, and 100% had the right sign. So rev-vdW-DF2 missed our pass mark (0.2 eV and 25%, with differences under 50% off and 85% right in sign). Trends between faces are barely tested. No measured case had a halogen, a precursor or a large ligand, or was on Mo or a compound."], "this_network": {"fragments": 58, "steps": {"with a saddle": 109, "with no saddle on their lowest proposed path": 1, "with an estimated top": 4, "left out for want of a value": 1}, "layers": 11, "left_out": ["Mo(CH2CHCHCH2)3* + O* → Mo(CH2CHCHCH2)2* + CH2CHCH(CH2)O*"]}, "how_steps_are_given": "Each functional's list is the reaction energy and the barrier (electronic, in eV), and log10 of the rate constant per second at 200, 300 and 400 °C. All are for the bare face, and count from reactants that lie apart, so crowding changes them. A rate is the constant times each reactant's coverage, and a landing's is for one site at its dose's pressure. The bonds and the prefactor are rev-vdW-DF2's, and the prefactor goes with the electronic barrier at 300 °C. The lists of fastest steps rank only scissions, chosen transfers and desorption, and not additions or most other reverse steps, which may be faster.", "cycle": {"simulation": "rev-vdW-DF2's at 400 °C", "outcome": "self-limited growth, with solid MoO2 favoured", "its last cycle's balance for each Mo atom, to two figures, without traces but with side reactions, which an endless supply of gas can make huge": "Mo(CH2CHCHCH2)3(g) + 9.8 O2(g) → Mo(s) + 0.47 CH2CHCHCH2(g) + 9.6 CO2(g) + 0.55 CO(g) + 7.6 H2(g)", "route": "One closed route along that cycle's net flows, for one unit of Mo. Others run beside it, so its net reaction needn't be the balance.", "net": {"reaction": "Mo(CH2CHCHCH2)3(g) + 12 O2(g) → Mo(s) + 12 CO2(g) + 9 H2(g)", "electronic energy, and free energy at 200, 300 and 400 °C with each gas at 1 bar, in eV": {"rev-vdW-DF2": [-48.33, -53.99, -54.91, -55.86], "r²SCAN+rVV10": [-47.2, -52.86, -53.78, -54.73], "optB88-vdW": [-48.56, -54.22, -55.14, -56.09], "RPBE": [-48.32, -53.98, -54.9, -55.85]}, "agreement": "The functionals agree on the sign at 300 °C, where they differ by up to 1.36 eV, or 2% of its mean size.", "by_other_methods": {"about": "Enthalpy at 298 K, partly from measurement. The gases and the solid's free atoms are in each method, in Gaussians, with rev-vdW-DF2's vibrations. The atoms condense by their elements' measured enthalpies of sublimation (CRC Handbook, 2000), and a compound forms from its elements in rev-vdW-DF2. It has no spin–orbit coupling, whose lowering of a heavy atom would put deposition further downhill. No rate or simulation uses it. Against the tabulated enthalpies of 12 reductions of gaseous halides and oxides by H₂, the mean absolute error was 0.46 eV (20% of the mean size) in ωB97M-V, 0.55 (23%) in ωB97M(2) and 0.35 (15%) in CCSD(T). So ωB97M-V missed our pass mark (0.5 eV and 15%). On the 26 reactions by which the slabs' methods were checked, the mean absolute error was 0.72 eV (21% of the mean size) in ωB97M-V, 0.85 (25%) in ωB97M(2) and 0.32 (9.4%) in CCSD(T). On the 3 that burn ligands, the mean absolute error was 1.68 eV (2.7% of the mean size) in ωB97M-V, 1.68 (2.7%) in ωB97M(2) and 0.32 (2.1%) in CCSD(T) (on the 1 that gave a value). No scored case had Rh or Ir.", "enthalpy_at_25_°C_eV": {"CCSD(T)": -52.2, "ωB97M-V": -51.79, "ωB97M(2)": -51.46}}}, "doses": [{"dose": "Mo(CH2CHCHCH2)3", "sum": "Mo(CH2CHCHCH2)3(g) → Mo(s) + 9 H2(g) + 6 C2*", "steps": [{"step": "Mo(CH2CHCHCH2)3(g) → Mo(CH2CHCHCH2)3*", "rev-vdW-DF2": [-6.94, 0.0, 3.7, 3.7, 3.6], "r²SCAN+rVV10": [-7.72, 0.0, 3.7, 3.7, 3.6], "optB88-vdW": [-6.38, 0.0, 3.7, 3.7, 3.6], "RPBE": [-3.65, 0.0, 3.7, 3.7, 3.6]}, {"step": "Mo(CH2CHCHCH2)3* → Mo(CH2CHCHCH2)2(CH2CHCCH2)* + H*", "rev-vdW-DF2": [-0.38, 0.52, 9.1, 9.9, 10.4], "r²SCAN+rVV10": [-0.42, 0.56, 8.7, 9.5, 10.1], "optB88-vdW": [-0.37, 0.55, 8.8, 9.6, 10.2], "RPBE": [-0.36, 0.55, 8.7, 9.6, 10.2], "bonds_at_the_saddle": "C–H 1.65 Å", "log10_prefactor": 14.4}, {"step": "Mo(CH2CHCHCH2)2(CH2CHCCH2)* → Mo(CH2CHCHCH2)2* + CH2CHCCH2*", "rev-vdW-DF2": [-0.36, 0.3, 10.4, 10.9, 11.2], "r²SCAN+rVV10": [-0.39, 0.3, 10.4, 10.9, 11.2], "optB88-vdW": [-0.43, 0.33, 10.1, 10.6, 11.0], "RPBE": [-0.52, 0.31, 10.3, 10.8, 11.1], "bonds_at_the_saddle": "Mo–C 3.28 Å", "log10_prefactor": 13.5}, {"step": "Mo(CH2CHCHCH2)2* → Mo(CH2CHCHCH2)(CH2CHCCH2)* + H*", "rev-vdW-DF2": [-0.32, 0.59, 8.1, 9.0, 9.6], "r²SCAN+rVV10": [-0.41, 0.62, 7.7, 8.7, 9.4], "optB88-vdW": [-0.28, 0.63, 7.7, 8.6, 9.3], "RPBE": [-0.23, 0.64, 7.5, 8.5, 9.2], "bonds_at_the_saddle": "C–H 1.67 Å", "log10_prefactor": 14.1}, {"step": "Mo(CH2CHCHCH2)(CH2CHCCH2)* → Mo(CH2CHCHCH2)* + CH2CHCCH2*", "rev-vdW-DF2": [-0.36, 0.72, 5.9, 7.2, 8.2], "r²SCAN+rVV10": [-0.39, 0.86, 4.4, 6.0, 7.2], "optB88-vdW": [-0.34, 0.63, 6.8, 8.0, 8.9], "RPBE": [-0.48, 0.67, 6.5, 7.7, 8.6], "bonds_at_the_saddle": "Mo–C 2.54 Å", "log10_prefactor": 13.6}, {"step": "Mo(CH2CHCHCH2)* → Mo* + CH2CHCHCH2*", "rev-vdW-DF2": [0.05, 0.66, 5.9, 7.2, 8.2], "r²SCAN+rVV10": [0.04, 0.72, 5.4, 6.8, 7.8], "optB88-vdW": [0.04, 0.56, 7.0, 8.1, 8.9], "RPBE": [0.0, 0.56, 7.0, 8.2, 9.0], "bonds_at_the_saddle": "Mo–C 2.94 Å", "log10_prefactor": 13.1}, {"step": "CH2CHCHCH2* → CH2CHCCH2* + H*", "rev-vdW-DF2": [-0.56, 0.35, 10.6, 11.1, 11.4], "r²SCAN+rVV10": [-0.62, 0.37, 10.4, 10.9, 11.3], "optB88-vdW": [-0.55, 0.38, 10.3, 10.8, 11.2], "RPBE": [-0.54, 0.38, 10.3, 10.8, 11.2], "bonds_at_the_saddle": "C–H 1.64 Å", "log10_prefactor": 14.2}, {"step": "CH2CHCCH2* → CH2CHCCH* + H*", "times": "3", "rev-vdW-DF2": [-0.73, 0.28, 11.3, 11.6, 11.9], "r²SCAN+rVV10": [-0.81, 0.28, 11.3, 11.6, 11.9], "optB88-vdW": [-0.67, 0.34, 10.6, 11.1, 11.5], "RPBE": [-0.69, 0.31, 11.0, 11.4, 11.7], "bonds_at_the_saddle": "C–H 1.49 Å", "log10_prefactor": 14.1}, {"step": "CH2CHCCH* → CHCHCCH* + H*", "times": "3", "rev-vdW-DF2": [-0.33, 0.51, 9.1, 9.9, 10.4], "r²SCAN+rVV10": [-0.38, 0.54, 8.8, 9.6, 10.2], "optB88-vdW": [-0.33, 0.54, 8.7, 9.5, 10.1], "RPBE": [-0.28, 0.55, 8.7, 9.5, 10.1], "bonds_at_the_saddle": "C–H 1.61 Å", "log10_prefactor": 14.3}, {"step": "CHCHCCH* → C2H2* + CHC*", "times": "3", "rev-vdW-DF2": [-0.95, 0.41, 8.9, 9.6, 10.1], "r²SCAN+rVV10": [-1.09, 0.4, 9.0, 9.7, 10.2], "optB88-vdW": [-0.95, 0.46, 8.4, 9.2, 9.8], "RPBE": [-0.97, 0.46, 8.4, 9.2, 9.8], "bonds_at_the_saddle": "C–C 1.85 Å", "log10_prefactor": 13.2}, {"step": "C2H2* → CHC* + H*", "times": "3", "rev-vdW-DF2": [-0.03, 1.07, 3.5, 5.3, 6.5], "r²SCAN+rVV10": [-0.08, 1.12, 3.0, 4.8, 6.1], "optB88-vdW": [-0.01, 1.1, 3.2, 5.0, 6.3], "RPBE": [0.01, 1.12, 3.0, 4.9, 6.2], "bonds_at_the_saddle": "C–H 1.69 Å", "log10_prefactor": 14.7}, {"step": "CHC* → C2* + H*", "times": "6", "rev-vdW-DF2": [-0.15, 1.0, 3.8, 5.5, 6.6], "r²SCAN+rVV10": [-0.21, 1.02, 3.6, 5.3, 6.5], "optB88-vdW": [-0.14, 1.05, 3.3, 5.1, 6.3], "RPBE": [-0.1, 1.05, 3.3, 5.0, 6.3], "bonds_at_the_saddle": "C–H 1.39 Å", "log10_prefactor": 14.3}, {"step": "2 H* → H2*, with no saddle by assumption", "times": "9", "note": "Many starts of H2* fell apart as they relaxed on the learned potential PET-MAD, so the simulation lets it split and rejoin with no saddle, beside any path that has one. DFT didn't test that.", "reaction_energy_eV": {"rev-vdW-DF2": 1.01, "r²SCAN+rVV10": 1.13, "optB88-vdW": 0.99, "RPBE": 0.95}}, {"step": "H2* → H2(g)", "times": "9", "rev-vdW-DF2": [0.4, 0.4, 10.5, 11.1, 11.6], "r²SCAN+rVV10": [0.49, 0.49, 9.5, 10.3, 10.9], "optB88-vdW": [0.35, 0.35, 11.0, 11.6, 11.9], "RPBE": [0.21, 0.21, 12.6, 12.8, 13.0], "log10_prefactor": 14.7}, {"step": "Mo* → Mo(s)", "reaction_energy_eV": {"rev-vdW-DF2": -1.12, "r²SCAN+rVV10": -1.18, "optB88-vdW": -1.03, "RPBE": -0.99}}]}, {"dose": "O2", "sum": "12 O2(g) + 6 C2* → 12 CO2(g)", "steps": [{"step": "O2(g) → O2*", "times": "12", "rev-vdW-DF2": [-1.65, 0.0, 5.2, 5.1, 5.1], "r²SCAN+rVV10": [-1.42, 0.0, 5.2, 5.1, 5.1], "optB88-vdW": [-1.7, 0.0, 5.2, 5.1, 5.1], "RPBE": [-1.24, 0.0, 5.2, 5.1, 5.1]}, {"step": "O2* → 2 O*, with no saddle by assumption", "times": "12", "note": "Many starts of O2* fell apart as they relaxed on the learned potential PET-MAD, so the simulation lets it split and rejoin with no saddle, beside any path that has one. DFT didn't test that.", "reaction_energy_eV": {"rev-vdW-DF2": -6.85, "r²SCAN+rVV10": -7.38, "optB88-vdW": -6.89, "RPBE": -6.29}}, {"step": "C2* + O* → CCO*", "times": "6", "rev-vdW-DF2": [2.17, 2.7, -15.2, -10.2, -6.7], "r²SCAN+rVV10": [2.36, 2.87, -17.0, -11.7, -8.0], "optB88-vdW": [2.22, 2.74, -15.7, -10.6, -7.0], "RPBE": [1.98, 2.7, -15.2, -10.2, -6.7], "bonds_at_the_saddle": "C–O 1.58 Å", "log10_prefactor": 13.5}, {"step": "CCO* → CO* + C*", "times": "6", "rev-vdW-DF2": [-0.3, 0.84, 4.9, 6.4, 7.5], "r²SCAN+rVV10": [-0.37, 0.89, 4.4, 6.1, 7.2], "optB88-vdW": [-0.3, 0.79, 5.4, 6.9, 7.9], "RPBE": [-0.23, 0.64, 7.0, 8.2, 9.1], "bonds_at_the_saddle": "C–C 1.78 Å", "log10_prefactor": 13.9}, {"step": "C* + O* → CO*", "times": "6", "rev-vdW-DF2": [1.73, 2.56, -13.8, -9.0, -5.7], "r²SCAN+rVV10": [1.88, 2.79, -16.1, -11.0, -7.4], "optB88-vdW": [1.71, 2.54, -13.5, -8.8, -5.5], "RPBE": [1.4, 2.42, -12.3, -7.8, -4.7], "bonds_at_the_saddle": "C–O 1.88 Å", "log10_prefactor": 13.5}, {"step": "CO* + O* → CO2*", "times": "12", "rev-vdW-DF2": [1.47, 1.74, -5.9, -2.7, -0.4], "r²SCAN+rVV10": [1.56, 1.86, -7.2, -3.8, -1.3], "optB88-vdW": [1.51, 1.76, -6.1, -2.8, -0.5], "RPBE": [1.58, 1.77, -6.2, -2.9, -0.6], "bonds_at_the_saddle": "C–O 1.66 Å", "log10_prefactor": 12.6}, {"step": "CO2* → CO2(g)", "times": "12", "rev-vdW-DF2": [1.55, 1.55, 0.1, 3.0, 5.0], "r²SCAN+rVV10": [1.77, 1.77, -2.2, 1.0, 3.3], "optB88-vdW": [1.54, 1.54, 0.2, 3.1, 5.1], "RPBE": [0.58, 0.58, 10.5, 11.6, 12.3], "log10_prefactor": 16.7}]}]}, "competing_reactions": {"fastest_steps_of_each_reactant_and_ligand": {"Mo(CH2CHCHCH2)3*": [{"step": "Mo(CH2CHCHCH2)3* → Mo(CH2CHCHCH2)2(CH2CHCCH2)* + H*", "values": "as above"}, {"step": "Mo(CH2CHCHCH2)3* → Mo(CH2CHCHCH2)2* + CH2CHCHCH2*", "rev-vdW-DF2": [-0.17, 0.88, 4.5, 6.1, 7.3], "r²SCAN+rVV10": [-0.2, 0.94, 3.8, 5.6, 6.8], "optB88-vdW": [-0.26, 0.84, 4.9, 6.5, 7.6], "RPBE": [-0.35, 0.78, 5.6, 7.0, 8.0], "bonds_at_the_saddle": "Mo–C 3.18 Å", "log10_prefactor": 13.9}, {"step": "Mo(CH2CHCHCH2)3* + O* → Mo(CH2CHCHCH2)2(CH2CHCCH2)* + OH*", "rev-vdW-DF2": [0.74, 2.7, -14.9, -10.0, -6.6], "r²SCAN+rVV10": [0.75, 2.81, -16.1, -11.0, -7.4], "optB88-vdW": [0.75, 2.71, -15.0, -10.1, -6.7], "RPBE": [0.75, 2.73, -15.2, -10.3, -6.8], "bonds_at_the_saddle": "C–H 1.53 Å, H–O 1.17 Å", "log10_prefactor": 13.7}, {"step": "Mo(CH2CHCHCH2)3* → Mo(CH2CHCHCH2)3(g)", "rev-vdW-DF2": [6.94, 6.94, -58.4, -44.8, -35.3], "r²SCAN+rVV10": [7.72, 7.72, -66.8, -51.7, -41.1], "optB88-vdW": [6.38, 6.38, -52.4, -39.8, -31.0], "RPBE": [3.65, 3.65, -23.3, -15.8, -10.6], "log10_prefactor": 16.2}], "O2*": [{"step": "O2* → 2 O*", "rev-vdW-DF2": [-6.85, 0.08, 11.6, 11.7, 11.8], "r²SCAN+rVV10": [-7.38, 0.05, 11.9, 12.0, 12.1], "optB88-vdW": [-6.89, 0.08, 11.6, 11.8, 11.9], "RPBE": [-6.29, 0.14, 11.0, 11.2, 11.4], "bonds_at_the_saddle": "O–O 1.30 Å", "log10_prefactor": 12.4}, {"step": "O2* → O2(g)", "rev-vdW-DF2": [1.65, 1.65, -1.2, 1.7, 3.7], "r²SCAN+rVV10": [1.42, 1.42, 1.2, 3.7, 5.4], "optB88-vdW": [1.7, 1.7, -1.8, 1.2, 3.3], "RPBE": [1.24, 1.24, 3.1, 5.3, 6.8], "log10_prefactor": 16.2}], "CH2CHCHCH2*": [{"step": "CH2CHCHCH2* → CH2CHCCH2* + H*", "values": "as above"}, {"step": "CH2CHCHCH2* + O* → CH2CHCCH2* + OH*", "rev-vdW-DF2": [0.56, 1.38, -0.5, 1.9, 3.6], "r²SCAN+rVV10": [0.55, 1.47, -1.5, 1.0, 2.9], "optB88-vdW": [0.57, 1.43, -1.1, 1.4, 3.2], "RPBE": [0.57, 1.42, -1.0, 1.5, 3.2], "bonds_at_the_saddle": "C–H 1.59 Å, H–O 1.28 Å", "log10_prefactor": 14.0}, {"step": "CH2CHCHCH2* → CH2CHCHCH2(g)", "rev-vdW-DF2": [2.9, 2.9, -13.1, -7.6, -3.7], "r²SCAN+rVV10": [3.27, 3.27, -17.0, -10.8, -6.5], "optB88-vdW": [2.67, 2.67, -10.7, -5.6, -2.0], "RPBE": [1.49, 1.49, 1.9, 4.8, 6.8], "log10_prefactor": 17.9}]}, "the_precursor_alone": {"about": "One dose and purge of the precursor on the clean face at 400 °C, in rev-vdW-DF2's simulation.", "gases_given_off_less_taken_up_per_nm2": {"H2(g)": 11, "Mo(CH2CHCHCH2)3(g)": -1.2, "CH2CHCHCH2(g)": 0.034}, "left_on_each_nm2": {"C2*": 6.7, "C*": 0.86}, "one_of_its_routes": "Mo(CH2CHCHCH2)3(g) → Mo(s) + 9 H2(g) + 6 C2*", "steps": [{"step": "Mo(CH2CHCHCH2)3(g) → Mo(CH2CHCHCH2)3*", "values": "as above"}, {"step": "Mo(CH2CHCHCH2)3* → Mo(CH2CHCHCH2)2(CH2CHCCH2)* + H*", "values": "as above"}, {"step": "Mo(CH2CHCHCH2)2(CH2CHCCH2)* → Mo(CH2CHCHCH2)2* + CH2CHCCH2*", "values": "as above"}, {"step": "Mo(CH2CHCHCH2)2* → Mo(CH2CHCHCH2)(CH2CHCCH2)* + H*", "values": "as above"}, {"step": "Mo(CH2CHCHCH2)(CH2CHCCH2)* → Mo(CH2CHCHCH2)* + CH2CHCCH2*", "values": "as above"}, {"step": "Mo(CH2CHCHCH2)* → Mo* + CH2CHCHCH2*", "values": "as above"}, {"step": "CH2CHCHCH2* → CH2CHCCH2* + H*", "values": "as above"}, {"step": "CH2CHCCH2* → CH2CHCCH* + H*", "times": "3", "values": "as above"}, {"step": "CH2CHCCH* → CHCHCCH* + H*", "times": "3", "values": "as above"}, {"step": "CHCHCCH* → C2H2* + CHC*", "times": "3", "values": "as above"}, {"step": "C2H2* → CHC* + H*", "times": "3", "values": "as above"}, {"step": "CHC* → C2* + H*", "times": "6", "values": "as above"}, {"step": "2 H* → H2*, with no saddle by assumption", "times": "9", "values": "as above"}, {"step": "H2* → H2(g)", "times": "9", "values": "as above"}, {"step": "Mo* → Mo(s)", "values": "as above"}]}, "by_thermodynamics": {"about": "Each reactant's most favourable overall reaction by itself or with the film, whatever its rate, among the calculated solids and this network's gases, by rev-vdW-DF2's free energy at 300 °C.", "Mo(CH2CHCHCH2)3": {"reaction": "23 Mo(s) + Mo(CH2CHCHCH2)3(g) → 12 Mo2C(s) + 9 H2(g)", "electronic energy, and free energy at 200, 300 and 400 °C with each gas at 1 bar, in eV": {"rev-vdW-DF2": [-8.27, -14.92, -15.85, -16.83], "r²SCAN+rVV10": [-6.87, -13.52, -14.46, -15.43], "optB88-vdW": [-7.61, -14.26, -15.19, -16.16], "RPBE": [-5.24, -11.89, -12.82, -13.8]}, "agreement": "The functionals agree on the sign at 300 °C, where they differ by up to 3.03 eV, or 21% of its mean size."}, "O2": {"reaction": "Mo(s) + O2(g) → MoO2(s)", "electronic energy, and free energy at 200, 300 and 400 °C with each gas at 1 bar, in eV": {"rev-vdW-DF2": [-6.27, -5.32, -5.13, -4.94], "r²SCAN+rVV10": [-6.48, -5.53, -5.34, -5.15], "optB88-vdW": [-6.56, -5.61, -5.42, -5.23], "RPBE": [-5.19, -4.23, -4.04, -3.86]}, "agreement": "The functionals agree on the sign at 300 °C, where they differ by up to 1.38 eV, or 28% of its mean size."}}, "decomposition_in_the_gas": {"method": "Single points in Gaussian bases in our DFT code, on PBE0-D3(BJ) structures, for the single steps that a search with the learned potential OrbMol-v2 found likeliest. Saddles have transition-state theory's rates, and bonds that break without one a ceiling, from rejoining at every collision. The rates are for 10 Pa of the vapour in 100 Pa of N2, and are forward ones alone, so less is lost where the products rejoin. Surfaces, chains and routes of several steps aren't counted, and can be far faster. Against 5 measured rates of silanes' and aluminium alkyls' eliminations at high pressure, the rates were off by a mean factor of 18.1 in ωB97M-V, 19.8 in PBE0-D3(BJ) and 86.0 in r²SCAN-D4. As free-energy barriers, in ωB97M-V, 8 differences between them of over 0.2 eV (0.68 on average) were 29% off, and 100% had the right sign. So ωB97M-V missed our pass mark (tenfold, with differences under 50% off and 85% right in sign). No transition metal's rate was checked, nor the slowing at low pressure. These rates aren't in the simulation.", "Mo(CH2CHCHCH2)3": {"fastest_at_400_°C": "Mo(CH2CHCHCH2)3 → Mo(CH2CHCHCH2)2 + CH2CHCHCH2", "doubts": ["Some of these results are doubtful; see the notes after them."], "log10 of a ceiling on the calculated channels' forward rate per second at 200, 300 and 400 °C": {"ωB97M-V": [4.3, 6.0, 6.5], "PBE0-D3(BJ)": [4.0, 5.9, 6.5], "r²SCAN-D4": [4.0, 5.9, 6.5], "ωB97M(2)": [-1.0, 2.9, 5.4], "CCSD(T)": [1.0, 4.5, 6.1]}, "notes_on_the_results": {"doubts": ["The fastest channel, Mo(CH2CHCHCH2)3 → Mo(CH2CHCHCH2)2 + CH2CHCHCH2, needs a change of spin, so its real rate may be lower by many powers of ten.", "ωB97M-V's energy of Mo(CH2CHCHCH2)3 → Mo(CH2CHCHCH2)2 + CH2CHCHCH2 is 32 kJ/mol below CCSD(T)'s 198 (both electronic), so the main value is unsure.", "The energy of Mo(CH2CHCHCH2)3 → Mo(CH2CHCHCH2)2 + CH2CHCHCH2 by ωB97M(2) lies 47 kJ/mol outside the other functionals' 165 to 169 (all electronic). Either side may be wrong."]}}, "O2": {"fastest_at_400_°C": "O2 → 2 O", "log10 of a ceiling on the calculated channels' forward rate per second at 200, 300 and 400 °C": {"ωB97M-V": [-48.3, -38.7, -32.0], "PBE0-D3(BJ)": [-49.1, -39.4, -32.5], "r²SCAN-D4": [-51.4, -41.2, -34.1], "ωB97M(2)": [-47.9, -38.4, -31.7], "CCSD(T)": [-45.8, -36.6, -30.2]}}}}, "simulated_growth": {"about": "Simulated every 25 °C. Growth is the metal's atoms a nm² in the last cycle, and counts from 0.15. It's unlimited, as in chemical vapour deposition, if it's over 30 or if a dose of the precursor by itself still deposits over a quarter as much after 200 to 1,900 s of it, on the shared steps, which lack any traps or routes that this cycle's add. That deposit may then still be changing, by tenfold or more. What one reactant deposits otherwise is named at about that share, and etching is a net loss of the metal. Such rates assume an endless supply of gas. Self-limited growth needn't be saturated, since the cycle may clear the residues that stop a reactant by itself. A window is where growth is self-limited, the metal's share of the deposit is within 9 at.% of the film's, the precursor doesn't go on depositing with its residues, and no foreign solid is named. One is named only if it's favoured at the end of every dose (in unlimited growth, of the precursor's), among the elements and the incomplete set of compounds, nearly all binary, that were calculated. The face also has to hold over one atom a nm² of each of its foreign elements, even if only in whole ligands, so a solid may be favoured within a window too. Of several, the one that gains most for each of its atoms is named, though another may be more stable. Wherever growth passed those tests as self-limited, up to five cycles were also run with the precursor's dose 100 times as long, and likewise with that of any co-reactant with Al or Zn. The precursor's part of a deposit is its metal, and that co-reactant's is all the rest. Unless that part was then under 4.5 atoms a nm², or under 7.5 times the usual growth, whole runs followed with the dose 10 and 100 times as long, and one that swings gives its mean. A rise from one length to the next is steep if each usual dose's length adds over 0.15 atoms a nm², and over a quarter of the usual growth. Growth doesn't count as self-limited where that part passes 45 atoms a nm² (80 for the precursor on a metal, with a co-reactant of Si or B, or with one of Al or Zn where the precursor alone deposits under 0.15) with or after a steep rise, even if it then levels off. Where the hundredfold dose gave under 45, but over 13.5 and over 22.5 times the usual growth, a dose 1,000 times as long was run too, which counts only if its own rise is steep. All those runs start from the clean face, which a longer dose can poison sooner, so a rise can be missed. The amounts are given up to 400 °C, and not for the further runs. All four functionals put every checked deposition from a halide, a carbonyl or RuO4 too far uphill, by about half of its enthalpy's mean size, so a lack of growth, or etching, may be false even where they agree.", "doubt": "With O2 or O3 alone, all 12 checked published processes of Co, Cu, Ni and W gave oxides, which can't grow in these cycles, so the growth of metallic Mo is probably false. As the precursor lands, a ligand already lets go of much of its hold on the metal, so its binding includes that, and its first barriers aren't those of the whole molecule. Whether a search finds such a form is partly chance, and can make similar precursors' binding differ by over 2 eV. The precursor's carbon has no sink in the model's main runs, so any that stays shuts the face, and limits the growth by assumption. A lack of deposition by the precursor alone, or a window's upper end, is therefore no sign that it's stable. In the other limit, if its carbon can also become graphite with no barrier, which may be too easy, the precursor alone first goes on depositing at 125 °C in rev-vdW-DF2. Only bare C atoms and chains become graphite, so any other fragments can jam the face, and delay that by over 100 K. Near or below the simulated amounts of O*, DFT's layers rebuild the face or react, so their saturation is unsure, and a real face may go on reacting.", "rev-vdW-DF2": {"outcomes": {"50 to 350 °C": "no growth of Mo, with solid MoO2 favoured", "375 to 400 °C": "self-limited growth, with solid MoO2 favoured", "425 to 650 °C": "self-limited growth"}, "°C": [100, 150, 200, 250, 300, 350, 400], "Mo in a cycle": [0, 0, 0, 0, 0, 0, 1.4], "Mo from the precursor alone, with no sink for its carbon": [0.028, 0, 0, 0, 0, 0, 0], "Mo from the precursor alone, if its residues can form solids, and its carbon graphite, with no barrier": [0.13, 3.5, 5.6, 1800, 140000, 130000, 130000], "C left in broken ligands by its first dose": [9.1, 14, 14, 14, 14, 14, 14], "at_350_°C_where_the_cycles_give_no_growth": {"left_on_each_nm2": {"O*": 16, "MoO(CH2CHCHCH2)*": 2.2}}}, "r²SCAN+rVV10": {"outcomes": {"50 to 400 °C": "no growth of Mo, with solid MoO2 favoured", "425 to 450 °C": "self-limited growth, with solid MoO2 favoured", "475 to 650 °C": "self-limited growth"}, "°C": [100, 150, 200, 250, 300, 350, 400], "Mo in a cycle": [0, 0, 0, 0, 0, 0, 0], "Mo from the precursor alone, with no sink for its carbon": [0, 0, 0, 0, 0, 0, 0], "Mo from the precursor alone, if its residues can form solids, and its carbon graphite, with no barrier": [0, 3.4, 3.5, 8.1, 1800, 130000, 130000], "C left in broken ligands by its first dose": [8.7, 11, 14, 14, 14, 14, 14], "at_400_°C_where_the_cycles_give_no_growth": {"left_on_each_nm2": {"O*": 15, "MoO(CH2CHCHCH2)*": 2.3}}}, "optB88-vdW": {"outcomes": {"50 to 350 °C": "no growth of Mo, with solid MoO2 favoured", "375 to 400 °C": "self-limited growth, with solid MoO2 favoured", "425 to 650 °C": "self-limited growth"}, "°C": [100, 150, 200, 250, 300, 350, 400], "Mo in a cycle": [0, 0, 0, 0, 0, 0, 1.8], "Mo from the precursor alone, with no sink for its carbon": [0, 0, 0, 0, 0, 0, 0], "Mo from the precursor alone, if its residues can form solids, and its carbon graphite, with no barrier": [2.7, 3.7, 780, 15000, 120000, 130000, 130000], "C left in broken ligands by its first dose": [14, 14, 14, 14, 14, 14, 14], "at_350_°C_where_the_cycles_give_no_growth": {"left_on_each_nm2": {"O*": 16, "MoO(CH2CHCHCH2)*": 2.2}}}, "RPBE": {"outcomes": {"50 to 275 °C": "no growth of Mo, with solid Mo4O11 favoured", "300 to 325 °C": "self-limited growth, with solid Mo4O11 favoured", "350 to 650 °C": "self-limited growth"}, "°C": [100, 150, 200, 250, 300, 350, 400], "Mo in a cycle": [0, 0, 0, 0, 1.4, 1.5, 1.5], "Mo from the precursor alone, with no sink for its carbon": [0, 0, 0, 0, 0, 0, 0], "Mo from the precursor alone, if its residues can form solids, and its carbon graphite, with no barrier": [4.9, 120, 2100, 20000, 110000, 130000, 130000], "earlier_cycles_that_did_grow_where_the_last_doesn't,_if_ten_or_more": {"125 °C": 12, "150 °C": 28, "175 °C": 33, "200 °C": 36, "225 °C": 40, "250 °C": 45, "275 °C": 58}, "C left in broken ligands by its first dose": [12, 12, 12, 12, 12, 12, 12], "at_275_°C_where_the_cycles_give_no_growth": {"left_on_each_nm2": {"O*": 14, "MoO(CH2CHCHCH2)*": 2.2}}}, "rev-vdW-DF2, if every adsorbate crowds every other": {"50 to 150 °C": "no growth of Mo, with solid C favoured", "175 to 650 °C": "no growth of Mo, with solid MoO2 favoured"}}, "one_simulated_cycle": {"about": "Cycle 3 of rev-vdW-DF2's simulation at 400 °C, on each nm². Only the largest amounts are given.", "doses": [{"dose": "Mo(CH2CHCHCH2)3", "gases_given_off_less_taken_up": {"H2(g)": 11, "Mo(CH2CHCHCH2)3(g)": -1.4, "CO(g)": 0.73, "CH2CHCHCH2(g)": 0.68, "CO2(g)": 0.21}, "left_after_its_purge": {"O*": 14, "C2*": 6.2, "C*": 1.4}}, {"dose": "O2", "gases_given_off_less_taken_up": {"O2(g)": -14, "CO2(g)": 14, "CO(g)": 0.061}, "left_after_its_purge": {"O*": 15}}]}, "simulated_window_up_to_400_°C": {"rev-vdW-DF2": "none", "r²SCAN+rVV10": "none", "optB88-vdW": "none", "RPBE": "350 to 400 °C", "agreement": "The functionals disagree on whether there is one.", "rev-vdW-DF2, if every adsorbate crowds every other": "none", "rev-vdW-DF2, if the steps whose tops weren't found have no barrier": "none", "what the precursor's own deposition leaves of each window if its carbon can also become graphite with no barrier": {"RPBE": "none"}, "self-limited growth, without the window's other conditions": {"rev-vdW-DF2": "375 to 400 °C", "r²SCAN+rVV10": "none", "optB88-vdW": "375 to 400 °C", "RPBE": "300 to 400 °C"}}}